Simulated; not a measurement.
{"formula": "Co3Fe4(PO4)6", "space_group": "P-1", "property": "magnetic ordering temperature, exchange couplings and magnons", "method": {"name": "r²SCAN+U (U = 2.3 eV on Co and 2.5 eV on Fe) fit to collinear orders' energies, with a classical Monte Carlo", "program": "The DFT code and UppASD 6.0.2", "known_error": "On oxides and fluorides with a U it was mostly too low, and came within a quarter of the measured ordering temperature for 7 of 9 in our first test but only 1 of 11 in a second, where it gave 0.1 to 2 times the measured one, and it was far too high for a ferromagnetic iodide."}, "notes": ["These values belong to the calculated collinear order, which may well not be the real one, and another order would have others.", "The couplings are from the energies of collinear orders, with the relaxed crystal held. 105 runs were made, in cells of up to 74 atoms. The k-meshes have 12 to 36 points.", "The model leaves out anisotropy, which can hold a collinear order against a small gain.", "The Curie–Weiss temperature is much rougher than an ordering temperature, and can have the wrong sign where couplings compete.", "A coupling's neighbours are the number of such pairs that an atom of its first site has, on average.", "With a U the couplings and magnons may still be too strong. Classical spins order too low, which can hide that in the temperature.", "An element's sites are numbered as they come in the structure.", "The remaining notes are on the crystal's structure and ground state.", "In our tests on oxides, the gap in r²SCAN with a U missed measured ones by 0.5 eV on average, and was about as often too wide as too narrow.", "r²SCAN+U can choose the wrong magnetic order, or give one to a crystal that really has none."], "structure": {"cell": {"a": 6.354, "b": 7.927, "c": 9.314, "alpha": 104.48, "beta": 108.65, "gamma": 101.6}, "sites": [["Co", "1a", 0, 0, 0], ["Co", "2i", 0.2931, 0.8099, 0.2895], ["Fe", "2i", 0.0469, 0.7243, 0.5281], ["Fe", "2i", 0.3827, 0.4515, 0.1144], ["P", "2i", 0.0899, 0.5919, 0.8317], ["P", "2i", 0.2264, 0.1483, 0.7709], ["P", "2i", 0.3927, 0.2253, 0.3681], ["O", "2i", 0.0157, 0.1892, 0.6614], ["O", "2i", 0.0616, 0.5479, 0.6526], ["O", "2i", 0.1095, 0.7847, 0.9152], ["O", "2i", 0.1246, 0.5391, 0.1629], ["O", "2i", 0.2108, 0.9498, 0.7078], ["O", "2i", 0.2267, 0.1979, 0.9438], ["O", "2i", 0.2483, 0.2737, 0.4648], ["O", "2i", 0.2657, 0.0355, 0.2349], ["O", "2i", 0.309, 0.538, 0.9148], ["O", "2i", 0.373, 0.7746, 0.51], ["O", "2i", 0.4475, 0.3657, 0.2888], ["O", "2i", 0.4555, 0.2671, 0.7751]], "relaxed_in": "r²SCAN+U (U = 2.3 eV on Co and 2.5 eV on Fe)", "starting_structure": "a measured one from the Crystallography Open Database"}, "values": {"neel_temperature_K": null, "mean_field_temperature_K": null, "curie_weiss_temperature_K": -83, "model_keeps_the_order": false, "magnon_bandwidth_meV": null, "mean_spins_with_what_they_induce_μB": {"Co1": 3.0, "Co2": 3.0, "Fe1": 5.0, "Fe2": 5.0}, "chief_couplings": [{"pair": "Fe2–Fe2", "distance_Å": 3.12, "neighbours": 1, "spins": "parallel", "J_meV": 1.11}, {"pair": "Fe2–Fe2", "distance_Å": 4.95, "neighbours": 1, "spins": "opposed", "J_meV": 0.12}, {"pair": "Fe2–Fe2", "distance_Å": 6.35, "neighbours": 2, "spins": "opposed", "J_meV": -1.81}, {"pair": "Fe2–Fe2", "distance_Å": 7.15, "neighbours": 1, "spins": "parallel", "J_meV": 0.06}, {"pair": "Co2–Fe2", "distance_Å": 3.16, "neighbours": 1, "spins": "opposed", "J_meV": -0.34}, {"pair": "Co2–Fe2", "distance_Å": 4.37, "neighbours": 1, "spins": "parallel", "J_meV": -0.18}, {"pair": "Co2–Fe2", "distance_Å": 5.05, "neighbours": 1, "spins": "opposed", "J_meV": -0.05}, {"pair": "Co2–Fe2", "distance_Å": 5.41, "neighbours": 1, "spins": "parallel", "J_meV": -0.78}, {"pair": "Co2–Fe2", "distance_Å": 5.69, "neighbours": 1, "spins": "parallel", "J_meV": -1.79}, {"pair": "Co2–Fe2", "distance_Å": 6.29, "neighbours": 1, "spins": "opposed", "J_meV": -2.13}, {"pair": "Co2–Fe1", "distance_Å": 3.22, "neighbours": 1, "spins": "opposed", "J_meV": 0.17}, {"pair": "Co2–Fe1", "distance_Å": 4.49, "neighbours": 1, "spins": "parallel", "J_meV": -0.35}, {"pair": "Co2–Fe1", "distance_Å": 4.86, "neighbours": 1, "spins": "opposed", "J_meV": 0.05}, {"pair": "Co2–Fe1", "distance_Å": 4.86, "neighbours": 1, "spins": "parallel", "J_meV": 0.02}, {"pair": "Co2–Fe1", "distance_Å": 7.09, "neighbours": 1, "spins": "parallel", "J_meV": -0.03}, {"pair": "Fe1–Fe1", "distance_Å": 3.36, "neighbours": 1, "spins": "opposed", "J_meV": -6.37}, {"pair": "Fe1–Fe1", "distance_Å": 4.66, "neighbours": 1, "spins": "parallel", "J_meV": -0.65}, {"pair": "Fe1–Fe1", "distance_Å": 6.35, "neighbours": 2, "spins": "opposed", "J_meV": -3.31}, {"pair": "Co1–Fe2", "distance_Å": 3.58, "neighbours": 2, "spins": "opposed", "J_meV": -2.23}, {"pair": "Co1–Fe2", "distance_Å": 5.56, "neighbours": 2, "spins": "parallel", "J_meV": -0.47}, {"pair": "Co1–Fe2", "distance_Å": 5.79, "neighbours": 2, "spins": "opposed", "J_meV": -0.2}, {"pair": "Co1–Fe2", "distance_Å": 5.98, "neighbours": 2, "spins": "parallel", "J_meV": -0.41}, {"pair": "Co1–Co2", "distance_Å": 3.6, "neighbours": 2, "spins": "opposed", "J_meV": -1.08}, {"pair": "Co1–Co2", "distance_Å": 5.94, "neighbours": 2, "spins": "parallel", "J_meV": -0.17}, {"pair": "Co1–Co2", "distance_Å": 6.06, "neighbours": 2, "spins": "parallel", "J_meV": -0.38}, {"pair": "Co1–Co2", "distance_Å": 6.29, "neighbours": 2, "spins": "parallel", "J_meV": -0.04}, {"pair": "Co2–Co2", "distance_Å": 3.96, "neighbours": 1, "spins": "opposed", "J_meV": -0.15}, {"pair": "Co2–Co2", "distance_Å": 6.35, "neighbours": 2, "spins": "opposed", "J_meV": -0.14}, {"pair": "Co2–Co2", "distance_Å": 6.8, "neighbours": 1, "spins": "parallel", "J_meV": -0.06}, {"pair": "Fe1–Fe2", "distance_Å": 4.37, "neighbours": 1, "spins": "opposed", "J_meV": -0.36}, {"pair": "Fe1–Fe2", "distance_Å": 4.78, "neighbours": 1, "spins": "parallel", "J_meV": -0.22}, {"pair": "Fe1–Fe2", "distance_Å": 5.2, "neighbours": 1, "spins": "opposed", "J_meV": -4.2}, {"pair": "Fe1–Fe2", "distance_Å": 5.2, "neighbours": 1, "spins": "parallel", "J_meV": -0.03}, {"pair": "Fe1–Fe2", "distance_Å": 5.39, "neighbours": 1, "spins": "opposed", "J_meV": -1.8}, {"pair": "Fe1–Fe2", "distance_Å": 6.23, "neighbours": 1, "spins": "opposed", "J_meV": -2.5}, {"pair": "Fe1–Fe2", "distance_Å": 6.28, "neighbours": 1, "spins": "opposed", "J_meV": -2.72}, {"pair": "Fe1–Fe2", "distance_Å": 6.28, "neighbours": 1, "spins": "parallel", "J_meV": -1.18}, {"pair": "Co1–Fe1", "distance_Å": 5.8, "neighbours": 2, "spins": "opposed", "J_meV": -0.41}, {"pair": "Co1–Fe1", "distance_Å": 5.8, "neighbours": 2, "spins": "parallel", "J_meV": -0.06}, {"pair": "Co1–Fe1", "distance_Å": 6.44, "neighbours": 2, "spins": "opposed", "J_meV": -0.17}, {"pair": "Co1–Co1", "distance_Å": 6.35, "neighbours": 2, "spins": "opposed", "J_meV": -0.09}]}, "ground_state": {"method": "r²SCAN+U", "program": "dft", "energy_above_hull_meV_per_atom": 0, "magnetic_order": "antiferromagnetic"}, "notes_on_the_results": {"notes": ["They are fitted to E = −Σ J e·e over pairs of unit vectors, so a positive J favours parallel spins. There are 55 couplings, out to 7.4 Å, which take in those of longer bonds. Of the couplings, 14 are too small to tell from none, and taken as none. The fit misses the energies by 0.02 meV per spin, where those energies span 15 meV per spin.", "All of one atom's couplings add up to: Co1 +5.31, Co2 +0.05, Fe1 +22.4, Fe2 +16.1 meV. In such a sum each counts as positive where it favours this order. In the model, parallel spins lie 15 meV per spin above this order, with the structure held.", "Cooled in UppASD, the model ends in a spiral or canted state, 0.80 meV per spin below this order. That gain is 12.0% of the cooled state's energy. In that state the Co1–Co2 pairs at 3.60 Å that are opposed in this order have a mean cosine of +0.95, and the Co2–Fe2 pairs at 5.69 Å that are parallel in this order have a mean cosine of −1.00.", "In a classical Monte Carlo (UppASD) the cooled state orders at 48 K, against 76 K in mean field. Since that state isn't the collinear order that was calculated, neither of its temperatures is given as a value.", "With the same couplings, quantum spins that all had one S would have mean-field and Curie–Weiss temperatures (S + 1)/S times as large as these classical ones. But the model's moments differ in size, and if the real spins do too, no such factor holds."]}, "run_times": {"this_property": ["r²SCAN+U single point, 105 runs (spin-polarised): from 20 s (37 atoms, 36 k-points) to 2.0 min (74 atoms, 18 k-points) on 16 vCPUs (AMD EPYC), summing to 87 min.", "UppASD, classical Heisenberg Monte Carlo temperature scan with the model's ground state (14 spins and 148 couplings per cell, supercells of some thousands of spins): 68 s on 16 vCPUs (AMD EPYC).", "Together these used 24 vCPU-hours."]}}